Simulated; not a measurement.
{"material": "amorphous Si₆₀Y₂₉Al₁₁ oxide", "family": "silicate glasses and oxynitrides", "design": {"base": "Si", "second": "Al", "second_percent": 11, "third": "Y", "third_percent": 29, "fourth": null, "fourth_percent": 0, "nitrogen": 0}, "nominal_atomic_percent": {"Al": 3.93, "O": 64.29, "Si": 21.43, "Y": 10.36}, "method": "One cell of this glass, which learned potentials quenched from the melt and DFT then relaxed. One cell's values scatter about the glass's. Springs kept the hot anions from pairing. So fast a quench leaves more disorder than a real glass has, and the composition may really crystallise or unmix. VASP then calculated the cells in r²SCAN+rVV10 at one k-point, without spin. A cell counts as relaxed if no force is over 0.15 eV/Å. A learned potential proposes how the ions follow a strain or a field, and directions in which it slides are pinned. That can leave one cell's modulus a fifth too high. The moduli are Voigt's averages, an upper bound. Neighbours are counted within 1.32 times the cation's usual distance to its three nearest anions, and their means are over the cations. The mean bond length averages each kind of bond's median. The formation energy is from the elements' crystals and molecules, whose runs had their own cutoff and k-meshes, with no correction. The electrons' responses are plain r²SCAN's. The spectrum is of independent electrons on a finer mesh, with the empty bands raised by HSE06's shift. Tauc's line is fitted where α is 30,000 to 200,000 per cm, and no gap is given where it ends well below the cells' lowest transitions. The index is at 633 nm, from ε∞ in a finite field, with that spectrum's dispersion.", "check_against_measurements": {"summary": "Against measurements on dense films and bulk glasses of oxides and oxynitrides, this method's mean error, and its root-mean-square error in a change, were: density 1% low and 5% (45 cases); Young's modulus 18% low and 21% (29 cases); index 1% high and 3% (34 cases); dielectric constant κ 3% low and 37% (76 cases); Tauc gap 13% low and 23% (31 cases, and 1 with no value). Over amorphous materials of all sorts, they were 1% high and 2% for 50 bond lengths, and 1% high and 13% for 53 coordination numbers. No formation energy or thermal conductivity was compared.", "properties": {"density": {"bar": "met", "least_change_taken_as_resolved": "12%"}, "Young's modulus": {"bar": "missed, with an error in a change of 21% (23% among films), against a bar of 11% and 64% for predicting no change", "least_change_taken_as_resolved": "26%"}, "refractive index": {"bar": "missed, with an error in a change of 4.1% among films, against a bar of 3.5% and 19% for predicting no change", "least_change_taken_as_resolved": "7%"}, "dielectric constant κ": {"bar": "missed, with an error in a change of 37% (45% among films), against a bar of 15% and 90% for predicting no change", "least_change_taken_as_resolved": "57%"}, "Tauc gap": {"bar": "missed, with an error in a change of 23%, against a bar of 9% and 39% for predicting no change", "least_change_taken_as_resolved": "26%"}, "mean bond length": {"bar": "missed, with an error in a change of 2.7% among films, against a bar of 2% and 22% for predicting no change", "least_change_taken_as_resolved": "4%"}, "mean coordination number": {"bar": "missed, with an error in a change of 13% (15% among films), against a bar of 10% and 69% for predicting no change", "least_change_taken_as_resolved": "17%"}}}, "atoms_in_the_cell": {"Al": 3, "O": 65, "Si": 22, "Y": 11}, "density_g_per_cm3": 3.371, "youngs_modulus_gpa": 72.513, "mean_coordination": 4.778, "mean_bond_length_angstrom": 1.924, "formation_energy_ev_per_atom": -3.246, "bulk_modulus_gpa": 56.891, "shear_modulus_gpa": 28.159, "failures": [], "structure_from_the_learned_potential": {"cubic_cell_side_angstrom": 11.053, "positions_angstrom": {"Al": [[4.148, 8.435, 9.641], [5.809, 2.0, 5.404], [8.079, 7.178, 7.004]], "O": [[3.578, 10.096, 10.284], [7.304, 6.74, 8.565], [8.993, 9.332, 9.842], [4.925, 6.483, 9.516], [6.77, 3.432, 5.111], [0.857, 3.84, 6.425], [9.342, 3.77, 4.968], [9.521, 7.844, 7.588], [1.255, 2.852, 9.002], [3.592, 1.052, 8.713], [6.74, 9.046, 10.836], [5.234, 5.89, 3.687], [1.236, 0.314, 9.77], [4.284, 7.83, 0.337], [2.879, 5.081, 5.151], [2.209, 2.081, 2.611], [2.871, 10.116, 3.791], [11.035, 2.115, 4.177], [2.568, 7.751, 9.312], [3.644, 3.924, 8.519], [4.628, 9.456, 5.852], [2.85, 7.826, 5.007], [7.838, 9.726, 3.842], [2.739, 6.15, 2.68], [5.879, 2.65, 9.339], [4.892, 8.57, 3.365], [7.285, 1.01, 3.229], [0.906, 0.761, 6.58], [7.854, 5.235, 2.708], [6.395, 6.294, 0.764], [2.801, 2.085, 5.065], [5.231, 9.072, 8.384], [1.53, 8.158, 0.763], [1.377, 5.825, 10.794], [10.257, 10.12, 2.893], [9.98, 3.73, 2.277], [8.375, 8.096, 2.092], [9.727, 6.009, 0.95], [10.748, 10.032, 8.037], [4.889, 1.626, 3.729], [8.415, 3.356, 7.283], [7.951, 5.793, 5.917], [0.819, 6.538, 5.951], [4.284, 4.957, 0.504], [0.534, 7.823, 3.645], [3.968, 3.864, 3.204], [8.452, 10.525, 1.127], [5.092, 10.97, 1.629], [6.028, 4.66, 7.783], [9.158, 0.563, 5.286], [8.116, 3.978, 0.352], [11.011, 7.824, 9.705], [5.076, 6.955, 6.974], [0.812, 9.333, 5.72], [4.87, 2.487, 6.798], [0.684, 2.195, 0.382], [2.317, 9.987, 7.84], [9.997, 1.726, 9.277], [6.993, 8.36, 6.21], [6.576, 0.474, 5.627], [0.505, 4.787, 3.978], [3.232, 2.005, 0.239], [5.953, 2.258, 1.328], [1.757, 10.987, 1.507], [7.338, 0.561, 10.092]], "Si": [[5.816, 6.192, 8.189], [4.924, 6.375, 0.119], [1.221, 7.855, 5.065], [10.472, 3.549, 3.793], [7.995, 4.158, 5.881], [3.668, 5.44, 3.746], [8.915, 4.75, 1.558], [2.664, 10.884, 9.154], [1.985, 1.459, 1.111], [7.776, 0.159, 4.601], [8.821, 9.629, 2.452], [1.417, 7.411, 10.361], [5.109, 3.379, 8.132], [7.831, 10.205, 10.705], [3.836, 9.027, 4.512], [10.093, 8.759, 8.755], [3.383, 2.421, 3.664], [0.934, 10.267, 7.048], [1.264, 5.049, 5.457], [0.44, 1.748, 9.84], [5.875, 1.079, 2.427], [5.489, 8.567, 6.881]], "Y": [[0.728, 6.488, 2.019], [10.173, 2.112, 6.408], [0.802, 0.064, 3.768], [2.551, 4.04, 10.393], [8.081, 2.667, 9.617], [2.529, 2.434, 7.148], [6.821, 7.442, 3.689], [5.083, 0.93, 10.54], [8.126, 7.325, 10.987], [3.327, 9.396, 1.619], [5.98, 4.354, 2.004]]}}, "structure_relaxed_by_dft": {"cubic_cell_side_angstrom": 11.02, "positions_angstrom": {"Al": [[4.145, 8.42, 9.65], [5.777, 1.982, 5.379], [8.101, 7.185, 6.973]], "O": [[3.509, 10.061, 10.279], [7.39, 6.709, 8.58], [8.949, 9.268, 9.775], [5.055, 6.527, 9.583], [6.71, 3.431, 5.049], [0.818, 3.813, 6.401], [9.281, 3.75, 4.951], [9.591, 7.769, 7.531], [1.268, 2.865, 8.988], [3.549, 1.041, 8.671], [6.722, 8.994, 10.81], [5.206, 5.848, 3.664], [1.193, 0.328, 9.736], [4.236, 7.829, 0.383], [2.852, 5.034, 5.134], [2.168, 2.096, 2.605], [2.877, 10.108, 3.822], [10.985, 2.103, 4.189], [2.61, 7.652, 9.287], [3.627, 3.961, 8.48], [4.647, 9.426, 5.845], [2.847, 7.8, 5.006], [7.819, 9.653, 3.763], [2.704, 6.101, 2.659], [5.812, 2.634, 9.337], [4.845, 8.536, 3.323], [7.272, 0.975, 3.212], [0.912, 0.763, 6.55], [7.853, 5.218, 2.709], [6.369, 6.433, 0.99], [2.801, 2.025, 5.049], [5.188, 9.127, 8.414], [1.515, 8.126, 0.757], [1.366, 5.787, 10.782], [10.256, 10.155, 2.874], [9.915, 3.67, 2.256], [8.504, 8.094, 1.958], [9.704, 5.938, 0.889], [10.668, 10.037, 7.994], [4.875, 1.596, 3.694], [8.324, 3.297, 7.236], [7.911, 5.772, 5.942], [0.806, 6.517, 5.935], [4.356, 4.943, 0.514], [0.529, 7.809, 3.627], [3.953, 3.826, 3.189], [8.438, 10.536, 1.079], [5.078, 10.894, 1.61], [6.048, 4.661, 7.829], [9.119, 0.509, 5.288], [7.996, 3.994, 0.346], [11.007, 7.82, 9.671], [5.142, 6.986, 7.022], [0.797, 9.307, 5.698], [4.866, 2.505, 6.78], [0.641, 2.197, 0.384], [2.266, 9.913, 7.845], [9.952, 1.768, 9.198], [7.065, 8.486, 6.38], [6.535, 0.448, 5.596], [0.469, 4.773, 3.957], [3.205, 1.996, 0.241], [5.943, 2.213, 1.3], [1.724, 10.962, 1.516], [7.297, 0.537, 9.999]], "Si": [[5.881, 6.202, 8.219], [4.945, 6.406, 0.215], [1.216, 7.833, 5.051], [10.41, 3.525, 3.782], [7.931, 4.148, 5.851], [3.643, 5.399, 3.728], [8.876, 4.709, 1.532], [2.62, 10.845, 9.132], [1.944, 1.462, 1.107], [7.744, 0.102, 4.581], [8.85, 9.632, 2.393], [1.43, 7.368, 10.326], [5.09, 3.393, 8.117], [7.805, 10.163, 10.641], [3.843, 9.0, 4.518], [10.08, 8.723, 8.702], [3.368, 2.384, 3.645], [0.911, 10.239, 7.024], [1.233, 5.026, 5.438], [0.417, 1.773, 9.802], [5.863, 1.037, 2.405], [5.531, 8.616, 6.924]], "Y": [[0.691, 6.463, 2.008], [10.101, 2.077, 6.409], [0.828, 0.095, 3.804], [2.578, 4.047, 10.37], [8.014, 2.662, 9.556], [2.513, 2.451, 7.12], [6.762, 7.386, 3.293], [5.054, 0.888, 10.493], [8.142, 7.274, 10.882], [3.265, 9.376, 1.645], [5.978, 4.278, 2.035]]}}, "run_times": ["melt and quench on the learned potential PET-MAD-S 1.6 (with VASP's single points, to correct its pressure), 6 runs (98 to 101 atoms): 3,099 to 5,211 s each on 4 vCPUs (AMD EPYC).", "r²SCAN+rVV10 relaxation in VASP, 6 runs (98 to 101 atoms): 195 to 1,342 s each on 16 vCPUs (AMD EPYC, Intel Xeon).", "r²SCAN response to a field in VASP, 4 runs (98 atoms): 583 to 1,963 s each on 16 vCPUs (AMD EPYC).", "r²SCAN+rVV10 force constants in VASP, 4 runs (98 atoms): 393 to 601 s each on 16 vCPUs (AMD EPYC, Intel Xeon).", "r²SCAN+rVV10 elastic constants in VASP, 5 runs (98 to 101 atoms): 497 to 1,407 s each on 16 vCPUs (AMD EPYC, Intel Xeon).", "HSE06 levels in VASP, 4 runs (98 atoms): 115 to 261 s each on 16 vCPUs (AMD EPYC, Intel Xeon).", "r²SCAN optical spectrum in VASP, 4 runs (98 atoms): 328 to 771 s each on 16 vCPUs (AMD EPYC, Intel Xeon).", "r²SCAN+rVV10 elastic constants in VASP, with no result: 593 s on 16 vCPUs (AMD EPYC)."]}